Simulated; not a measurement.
{"material": "CuAu(101) on SnO₂(100) (rutile structure)", "family": "metal films on oxides and halides", "design": {"metal": "CuAu(101)", "substrate": "SnO2(100)"}, "interface": "CuAu(101) on SnO₂(100) (rutile structure)", "metal_structure": "L1₀", "model": "A clean film on a clean face, at 0 K. It is strained to a common cell with at least six of its atoms to a layer, and never to a smaller one or a multiple of that, even where the two lattices match, so it usually meets the face at many different sites. The work of adhesion is the work to part them, or twice the metal's surface energy if that is less. The contact angle follows from it by the Young–Dupré equation.", "method": "r²SCAN+rVV10 with PAW at 450 eV, in the DFT code. The learned potential PET-MAD searched for the face's reconstruction and the film's placing, and DFT relaxed the lowest that it found, with the ceramic's lower half held and the film's outer layers rigid. There is no dipole correction. Each material's crystal and surface energy, and an insulator's band edges, were calculated once beforehand, and aren't among this design's timed runs.", "check_against_measurements": {"summary": "The work of adhesion was compared with published wetting, mostly read at second hand (Harding 1970, Ogino 1973, Li 1992, Gladkikh 2015, and others). Nearly all is of liquid drops, whose works were divided by 0.78, the median ratio of the liquids' measured tensions to the calculated surface energies. On 46 pairs, changes were 0.73 J/m² off, against 0.84 for predicting none, but changes of substrate alone were no better than predicting none, and Fe, Co and Ni on silica came out about 1 J/m² too low. So the least change is supported only for a change of metal. A single contact angle, fitted to all pairs, does better, at 0.60. Pairs that reacted in the laboratory were left out, though some are allowed here, such as Ti on MgO. The angle was not scored, and the height and the barrier are unchecked. Three pairs that were found later, on Y₂O₃ and BaTiO₃, were missed by 0.4 to 0.6 J/m², and leave those figures nearly as they are. Only 16 of the listed crystals were compared, so the rest are unchecked, as are films of Sb, Bi and compounds.", "properties": {"work of adhesion": {"bar": "missed, with an error in a change of 0.73 J/m² where at most 0.45 was allowed, and 73% of signs right where 80% were needed", "least_change_taken_as_resolved": "0.8 J/m²"}}, "failed": {"a work of adhesion's change between two substrates": "an error in a change of 0.68 J/m², against a bar of 0.45 and 0.60 for predicting no change"}}, "warnings": ["A barrier below about 1 eV may be no barrier at all, since r²SCAN's Fermi level stops near its own conduction edge, which lies up to 0.8 eV below HSE06's.", "The film is perfectly ordered, and none of its elements is let gather at a face. Its contact angle is only formal."], "caution": "Some of these results are doubtful; see the notes after them.", "work_of_adhesion_J_per_m2": 1.01, "work_to_part_J_per_m2": 1.01, "work_to_part_before_sides_relax_J_per_m2": 1.55, "work_to_part_by_PET_MAD_J_per_m2": 0.48, "given_back_as_sides_relax_J_per_m2": {"film": 0.12, "ceramic": 0.42}, "contact_angle_degrees": 106, "metal_surface_energy_J_per_m2": 1.41, "ceramic_surface_energy_mean_of_both_faces_J_per_m2": 1.69, "first_layer_above_highest_ceramic_atom_angstrom": 1.72, "first_layer_to_nearest_ceramic_atom": {"Au–O": {"least_angstrom": 2.29, "mean_angstrom": 2.72, "film_atoms": 6, "film_atoms_near_the_least": 2, "near_means_within_angstrom": 0.35}, "Au–Sn": {"least_angstrom": 2.98, "mean_angstrom": 3.31, "film_atoms": 6, "film_atoms_near_the_least": 3, "near_means_within_angstrom": 0.35}, "Cu–O": {"least_angstrom": 1.96, "mean_angstrom": 2.31, "film_atoms": 6, "film_atoms_near_the_least": 4, "near_means_within_angstrom": 0.35}, "Cu–Sn": {"least_angstrom": 2.74, "mean_angstrom": 3.14, "film_atoms": 6, "film_atoms_near_the_least": 2, "near_means_within_angstrom": 0.35}}, "in_the_top_angstrom_of_a_cell_of_the_bare_face": "1 O", "area_angstrom2": 75.9, "film_principal_strains": [0.0103, -0.0302], "angle_as_laid_between_film_shortest_in_plane_bond_and_face_shortest_repeat_degrees": 0.0, "k_mesh": [5, 2, 1], "electron_barrier_with_HSE06_edges_eV": -0.25, "ceramic_HSE06_gap_on_its_mesh_eV": 2.92, "barrier_range_over_the_middle_atoms_eV": 0.4, "barrier_definition": "The bulk's HSE06 conduction edge, lined up on the electrostatic potential at the slab's middle atoms, less the slab's r²SCAN+rVV10 Fermi level. The range is the span of those atoms' line-ups. That span is between single sites of a thin, relaxed slab, and isn't the mean's error. In 173 test designs the innermost atoms alone moved the mean by at most about 0.25 eV.", "bulk_HSE06_and_r2SCAN_edges_seconds_on_16_CPUs": 33, "crystals": ["CuAu is indexed in P4/mmm, with a = 2.845 Å, c = 3.533 Å, as DFT relaxed it. It started from the Crystallography Open Database's entry 9004223, which PET-MAD relaxed first."], "structure_relaxed_by_PET_MAD": {"cell_angstrom": [[-4.746, 3.197, 0.0], [-9.492, -9.592, 0.0], [0.0, 0.0, 29.29]], "elements": ["O", "O", "O", "O", "O", "Sn", "Sn", "Sn", "Sn", "Sn", "O", "O", "O", "O", "O", "O", "O", "O", "O", "O", "Sn", "Sn", "Sn", "Sn", "Sn", "O", "O", "O", "O", "O", "O", "O", "O", "O", "O", "Sn", "Sn", "Sn", "Sn", "Sn", "O", "O", "O", "O", "O", "O", "O", "O", "O", "O", "Sn", "Sn", "Sn", "Sn", "Sn", "O", "O", "O", "O", "O", "Cu", "Cu", "Cu", "Cu", "Cu", "Cu", "Au", "Au", "Au", "Au", "Au", "Au", "Cu", "Cu", "Cu", "Cu", "Cu", "Cu", "Au", "Au", "Au", "Au", "Au", "Au", "Cu", "Cu", "Cu", "Cu", "Cu", "Cu", "Au", "Au", "Au", "Au", "Au", "Au", "Cu", "Cu", "Cu", "Cu", "Cu", "Cu", "Au", "Au", "Au", "Au", "Au", "Au"], "positions_angstrom": [[-8.82, -7.993, 5.5], [-8.82, -1.598, 5.5], [-8.82, -4.796, 5.5], [-4.074, 1.599, 5.5], [-4.074, -1.598, 5.5], [-9.429, -6.394, 6.531], [-4.683, -3.197, 6.531], [-9.429, -3.197, 6.531], [-14.175, -6.394, 6.531], [-4.683, 0.0, 6.531], [-10.537, -4.796, 7.392], [-5.791, -1.598, 7.392], [-5.791, -4.796, 7.392], [-10.537, -7.993, 7.392], [-5.791, 1.599, 7.392], [-12.835, -6.395, 8.046], [-8.089, -3.197, 8.046], [-8.089, -6.395, 8.046], [-3.343, 0.0, 8.046], [-3.343, -3.197, 8.046], [-11.866, -4.796, 8.936], [-7.12, -1.599, 8.936], [-7.12, -4.796, 8.936], [-2.374, 1.599, 8.936], [-2.374, -1.599, 8.936], [-10.943, -6.395, 9.857], [-6.197, -3.197, 9.857], [-10.943, -3.197, 9.857], [-1.451, -0.0, 9.857], [-6.197, -0.0, 9.857], [-8.533, -7.983, 10.466], [-8.531, -1.599, 10.47], [-8.534, -4.799, 10.485], [-3.777, 1.601, 10.476], [-3.781, -1.6, 10.47], [-9.511, -6.396, 11.326], [-4.759, -3.196, 11.302], [-9.52, -3.2, 11.309], [-0.001, 0.008, 11.309], [-4.761, -0.002, 11.295], [-10.451, -4.8, 12.303], [-5.72, -1.595, 12.234], [-5.723, -4.787, 12.221], [-10.468, -7.995, 12.233], [-5.708, 1.595, 12.228], [-12.917, -6.375, 12.913], [-8.216, -3.18, 12.902], [-8.181, -6.413, 12.936], [-3.478, -0.016, 12.914], [-3.439, -3.192, 12.913], [-11.815, -4.792, 13.807], [-7.106, -1.591, 13.695], [-7.118, -4.777, 13.662], [-11.874, -8.01, 13.672], [-2.34, -1.599, 13.684], [-11.267, -6.494, 14.88], [-6.455, -3.186, 14.736], [-6.439, -6.289, 14.841], [-1.655, -0.01, 14.708], [-6.49, 0.003, 14.839], [-10.948, 3.172, 16.872], [-8.535, 1.564, 17.131], [-10.9, -2.254, 16.869], [-13.272, -5.89, 17.111], [-13.271, -0.588, 17.119], [-15.721, -4.2, 16.902], [-6.16, 2.69, 17.116], [-8.567, 4.23, 17.078], [-10.893, 0.452, 17.131], [-13.306, -3.25, 17.103], [-8.555, -1.138, 17.092], [-15.64, -1.621, 17.22], [-9.73, 5.063, 19.318], [-7.365, 3.43, 19.335], [-9.705, -0.263, 19.345], [-12.118, -4.015, 19.37], [-12.088, 1.297, 19.332], [-14.437, -2.417, 19.376], [-7.332, 0.755, 19.302], [-9.749, 2.393, 19.29], [-12.061, -1.375, 19.303], [-14.502, -5.08, 19.296], [-14.477, 0.248, 19.322], [-16.838, -3.505, 19.333], [-11.046, 2.974, 21.574], [-8.673, 1.375, 21.574], [-11.046, -2.355, 21.574], [-13.419, -6.085, 21.574], [-13.419, -0.756, 21.574], [-15.792, -4.487, 21.574], [-6.3, 2.441, 21.574], [-8.674, 4.04, 21.574], [-11.046, 0.31, 21.574], [-13.42, -3.421, 21.574], [-8.674, -1.289, 21.574], [-15.792, -1.822, 21.574], [-10.113, 4.442, 23.79], [-7.74, 2.843, 23.79], [-10.113, -0.887, 23.79], [-12.486, -4.618, 23.79], [-12.486, 0.711, 23.79], [-14.859, -3.019, 23.79], [-7.74, 0.178, 23.79], [-10.113, 1.777, 23.79], [-12.486, -1.953, 23.79], [-14.859, -5.684, 23.79], [-14.859, -0.354, 23.79], [-17.232, -4.085, 23.79]]}, "structure_relaxed_by_DFT": {"cell_angstrom": [[-4.746, 3.197, 0.0], [-9.492, -9.592, 0.0], [0.0, 0.0, 29.29]], "elements": ["O", "O", "O", "O", "O", "Sn", "Sn", "Sn", "Sn", "Sn", "O", "O", "O", "O", "O", "O", "O", "O", "O", "O", "Sn", "Sn", "Sn", "Sn", "Sn", "O", "O", "O", "O", "O", "O", "O", "O", "O", "O", "Sn", "Sn", "Sn", "Sn", "Sn", "O", "O", "O", "O", "O", "O", "O", "O", "O", "O", "Sn", "Sn", "Sn", "Sn", "Sn", "O", "O", "O", "O", "O", "Cu", "Cu", "Cu", "Cu", "Cu", "Cu", "Au", "Au", "Au", "Au", "Au", "Au", "Cu", "Cu", "Cu", "Cu", "Cu", "Cu", "Au", "Au", "Au", "Au", "Au", "Au", "Cu", "Cu", "Cu", "Cu", "Cu", "Cu", "Au", "Au", "Au", "Au", "Au", "Au", "Cu", "Cu", "Cu", "Cu", "Cu", "Cu", "Au", "Au", "Au", "Au", "Au", "Au"], "positions_angstrom": [[-8.82, -7.993, 5.5], [-8.82, -1.598, 5.5], [-8.82, -4.796, 5.5], [-4.074, 1.599, 5.5], [-4.074, -1.598, 5.5], [-9.429, -6.394, 6.531], [-4.683, -3.197, 6.531], [-9.429, -3.197, 6.531], [-14.175, -6.394, 6.531], [-4.683, 0.0, 6.531], [-10.537, -4.796, 7.392], [-5.791, -1.598, 7.392], [-5.791, -4.796, 7.392], [-10.537, -7.993, 7.392], [-5.791, 1.599, 7.392], [-12.835, -6.395, 8.046], [-8.089, -3.197, 8.046], [-8.089, -6.395, 8.046], [-3.343, 0.0, 8.046], [-3.343, -3.197, 8.046], [-11.866, -4.796, 8.936], [-7.12, -1.599, 8.936], [-7.12, -4.796, 8.936], [-2.374, 1.599, 8.936], [-2.374, -1.599, 8.936], [-10.943, -6.395, 9.857], [-6.197, -3.197, 9.857], [-10.943, -3.197, 9.857], [-1.451, 0.0, 9.857], [-6.197, 0.0, 9.857], [-8.545, -7.989, 10.422], [-8.552, -1.6, 10.404], [-8.552, -4.819, 10.436], [-3.798, 1.581, 10.429], [-3.81, -1.593, 10.425], [-9.532, -6.411, 11.347], [-4.738, -3.189, 11.293], [-9.517, -3.214, 11.295], [0.025, -0.008, 11.328], [-4.773, -0.013, 11.336], [-10.462, -4.794, 12.272], [-5.741, -1.638, 12.237], [-5.718, -4.772, 12.121], [-10.495, -8.027, 12.146], [-5.754, 1.588, 12.138], [-12.85, -6.415, 12.9], [-8.146, -3.172, 12.789], [-8.148, -6.442, 12.884], [-3.424, -0.026, 12.887], [-3.436, -3.201, 12.91], [-11.78, -4.817, 13.893], [-7.136, -1.589, 13.754], [-7.143, -4.814, 13.508], [-11.83, -8.036, 13.686], [-2.317, -1.612, 13.682], [-10.753, -6.565, 14.575], [-6.623, -3.319, 14.795], [-6.07, -6.185, 14.533], [-1.319, -0.043, 14.465], [-6.07, 0.002, 14.518], [-10.186, 3.3, 16.367], [-7.926, 1.838, 16.454], [-10.134, -2.121, 16.196], [-12.673, -5.571, 16.373], [-12.635, -0.32, 16.44], [-14.953, -4.061, 16.332], [-5.514, 2.84, 16.661], [-7.907, 4.512, 16.544], [-10.181, 0.664, 16.753], [-12.617, -2.987, 16.677], [-7.903, -0.882, 16.576], [-14.983, -1.465, 16.768], [-9.125, 5.204, 18.834], [-6.771, 3.607, 18.835], [-9.068, -0.141, 18.903], [-11.505, -3.856, 18.903], [-11.511, 1.481, 18.854], [-13.825, -2.27, 18.901], [-6.737, 0.922, 18.669], [-9.142, 2.527, 18.719], [-11.453, -1.217, 18.666], [-13.901, -4.939, 18.678], [-13.869, 0.387, 18.69], [-16.256, -3.348, 18.686], [-10.607, 2.887, 21.001], [-8.234, 1.288, 21.001], [-10.607, -2.442, 21.001], [-12.98, -6.172, 21.001], [-12.98, -0.843, 21.001], [-15.353, -4.574, 21.001], [-5.861, 2.354, 21.001], [-8.234, 3.953, 21.001], [-10.607, 0.223, 21.001], [-12.98, -3.508, 21.001], [-8.234, -1.376, 21.001], [-15.353, -1.909, 21.001], [-9.674, 4.355, 23.217], [-7.301, 2.756, 23.217], [-9.674, -0.974, 23.217], [-12.047, -4.705, 23.217], [-12.047, 0.624, 23.217], [-14.42, -3.106, 23.217], [-7.301, 0.092, 23.217], [-9.674, 1.69, 23.217], [-12.047, -2.04, 23.217], [-14.42, -5.77, 23.217], [-14.42, -0.441, 23.217], [-16.793, -4.172, 23.217]]}, "notes_on_the_results": {"known_limit": "The size of a negative barrier is unsure. Such a value says only that this method finds no barrier, with r²SCAN+rVV10's Fermi level above even HSE06's bulk conduction edge. Electrons can then enter the ceramic and bend its bands over 1 to 3 nm, so the value depends on the depth at which it's read, which here is the middle of a thin slab. On TiO₂ and titanates, and less so on NaTaO₃ and WO₃, a negative value may come more from the line-up than from bending, as it depends on which atoms place the edge. Which atoms place the edge correctly wasn't established."}, "run_times": ["search of a film's placings with PET-MAD (108 atoms): 84 s on 16 vCPUs (AMD EPYC).", "r²SCAN+rVV10 relaxation of a slab, 5 runs (48 to 108 atoms): 82 to 2,005 s each on 16 vCPUs (AMD EPYC, Intel Xeon).", "r²SCAN+rVV10 levels of a slab (108 atoms): 206 s on 16 vCPUs (AMD EPYC)."]}